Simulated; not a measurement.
{"formula": "PtS2", "space_group": "R-3m", "property": "doping limits", "method": {"name": "r²SCAN+rVV10 supercells of the charged native defects, at one k-point, corrected for their size, and set against HSE06's band edges", "program": "VASP 6.6.1, with our DFT code for the band edges and the permittivity, and pydefect 0.10.1 for the correction", "known_error": "Where two crystals' limits differed by 0.75 eV or more, the one with the lower value had reached the higher measured carrier density in 26 of 26 p-type pairs, mostly against three oxides, and 36 of 47 n-type ones, and in wide gaps the limits can be too hopeful by 0.7 eV or more."}, "notes": ["The limits are from vacancies of Pt and S; interstitial Pt and S; the antisites S on Pt and Pt on S. Net charges are in brackets, with any spin. With its electrons paired, each is taken at its usual charges, or, if it has none, at growing charges of both signs, up to one that is too great for it, and beyond 4 only as far as its ions' full charges lead. Unpaired electrons are tried where one of those states has a level for them. A listed state needn't be the defect's stable one anywhere in the gap, and at a high charge may include carriers that the host traps beside it. The supercell has 48 atoms, and its images lie 9.8 Å apart. There, at one mean-value k-point, away from Γ, VASP relaxed 47 defect structures with PBEsol, and then, with r²SCAN+rVV10, each defect's best at each charge that it held. A relaxation stops, often at its first step in the second functional, once it is predicted to gain under 4 meV more in the first or 8 meV in the second, and that gain is counted. One that runs out of steps may have up to 50 meV left. The size correction (after Kumagai and Oba) uses a static permittivity of 6.2 to 15.1 by axis.", "A limit is the Fermi level at which the first of these native defects costs nothing, and says nothing of whether a dopant dissolves or is shallow.", "The remaining notes are on the crystal's structure and ground state.", "The gap in r²SCAN+rVV10 is typically 20 to 30% too narrow, by our tests."], "structure": {"cell": {"a": 3.529, "c": 16.569}, "sites": [["Pt", "3a", 0, 0, 0], ["S", "6c", 0, 0, 0.2583]], "relaxed_in": "r²SCAN+rVV10", "starting_structure": "a calculated one from the Open Quantum Materials Database"}, "values": {"host_band_gap_eV": 1.76, "p_type_limit_above_valence_band_eV": -0.73, "n_type_limit_below_conduction_band_eV": -0.68, "growth_for_these_limits": "the best for each doping"}, "ground_state": {"method": "r²SCAN+rVV10", "program": "our DFT code", "energy_above_hull_meV_per_atom": 9, "magnetic_order": "none"}, "notes_on_the_results": {"notes": ["Aligned by the mean electrostatic potential, HSE06's valence-band top lies 0.34 eV below r²SCAN+rVV10's, and its conduction-band bottom 0.27 eV above r²SCAN+rVV10's, whose gap is 1.14 eV with the supercell's settings. These values leave out spin–orbit coupling, which widens the ground state's gap by 0.02 eV. The chemical potentials are bounded by the crystal's competing phases, calculated in our DFT code with r²SCAN+rVV10 at 0 K. Any lower form of its own formula is ignored.", "p-type limit: −0.73 eV, counted from the valence-band top into the gap, and so inside the band. Only with the Fermi level there would the S vacancy (2+) and S on Pt (2+) cost nothing. This is in the growth that favours p-type doping most, with chemical potentials, counted from the elements at 0 K, of −0.79 eV for Pt and −0.25 eV for S.", "In that growth, with the Fermi level at the valence-band top, the formation energies, in the order in which the donors would pin it, are 1.46 eV for the S vacancy (2+), 1.46 eV for S on Pt (2+), 2.11 eV for interstitial Pt (2+), 1.42 eV for interstitial Pt (+, spin 1/2), 1.46 eV for the S vacancy (+, spin 1/2) and 1.59 eV for S on Pt (+, spin 1/2). Where a defect costs more at a greater charge, by these energies it never takes that charge with the Fermi level in the gap. Around the S vacancy (2+), its 3 nearest Pt (at first 2.39 Å away) move by under 0.05 Å on average.", "n-type limit: −0.68 eV, counted from the conduction-band bottom into the gap, and so inside the band. Only with the Fermi level there would the S vacancy (3−, spin 1/2) cost nothing. This is in the growth that favours n-type doping most, with chemical potentials, counted from the elements at 0 K, of −1.30 eV for Pt and 0.00 eV for S, in equilibrium with elemental S.", "In that growth, with the Fermi level at the conduction-band bottom, the formation energies, in the order in which the acceptors would pin it, are 2.05 eV for the S vacancy (3−, spin 1/2), 2.80 eV for the Pt vacancy (4−), 2.31 eV for the Pt vacancy (3−, spin 1/2), 1.67 eV for the S vacancy (2−, spin 1), 1.73 eV for S on Pt (2−), 4.30 eV for Pt on S (4−, spin 1), 5.43 eV for Pt on S (5−, spin 1/2), 2.26 eV for interstitial S (2−), 3.53 eV for Pt on S (3−, spin 1/2), 2.77 eV for Pt on S (2−), 1.56 eV for S on Pt (−, spin 1/2), 1.68 eV for the S vacancy (−, spin 1/2), 2.13 eV for interstitial S (−, spin 1/2) and 2.83 eV for Pt on S (−, spin 1/2). Where a defect costs more at a greater charge, by these energies it never takes that charge with the Fermi level in the gap. Around the S vacancy (3−, spin 1/2), its 3 nearest Pt (at first 2.39 Å away) move about 0.05 Å inwards.", "Interstitial Pt (4+), interstitial Pt (3+), S on Pt (4+), S on Pt (3+), Pt on S (2+) and Pt on S (+) are left out, since each doesn't hold that charge here, and takes electrons from the valence band or from distant atoms. S on Pt (4−) and S on Pt (3−) are left out, since each doesn't hold that charge here, and gives electrons to the conduction band or to distant atoms. Whether a defect holds a charge was tested only in PBEsol or r²SCAN, so a state that is left out might be held with the Fermi level between r²SCAN's band edge and HSE06's. Both limits lie beyond r²SCAN's own band edges, so such a state could pin the Fermi level sooner. A hole or an electron in a wide orbital that is made of a band's own states is taken to move with that band's edge from r²SCAN to HSE06. The formation energies above include that change, which is 0.69 eV for interstitial Pt (2+), 0.27 eV for Pt on S (4−, spin 1), 0.27 eV for Pt on S (3−, spin 1/2) and 0.55 eV for Pt on S (5−, spin 1/2). Far inside a band, a charge state that wasn't calculated can form first. So may one that the defect doesn't hold at the band's edge. Such a limit can therefore be too hopeful, by up to about 1 eV.", "The remaining notes are on the crystal's structure and ground state.", "The crystal lies 9 meV per atom above another structure of this formula, a measured one (COD 1541044) in space group P-3m1."]}, "run_times": {"this_property": ["Our DFT code, r²SCAN single point, 2 runs (3 atoms): 4 s (196 k-points) and 9 s (784 k-points) on 4 vCPUs.", "Our DFT code, r²SCAN single point with band energies, 2 runs (3 atoms, 196 k-points): 4 s (bands at 31 k-points) and 5 s (bands at 100 k-points) on 4 vCPUs (Intel Xeon).", "Our DFT code, HSE06 single point with band energies, 2 runs (3 atoms, 256 k-points): 11 s (bands at 1 k-point) and 16 s (bands at 4 k-points) on 16 vCPUs.", "Our DFT code, r²SCAN single point with band energies (3 atoms, 320 k-points, bands at 4 k-points): 4 s on 4 vCPUs (AMD EPYC).", "Our DFT code, r²SCAN DFPT Γ-point phonons, permittivity and Born charges with their ground state (3 atoms, 392 k-points, further k-points of its own for the field's response): 26 s on 4 vCPUs (Intel Xeon).", "pydefect, finite-size charge corrections, 70 runs: 2 to 4 s each on 4 vCPUs, summing to 2.6 min.", "Its runs, timed or not, include those on the perfect crystal, and any on an element, but not those behind its hull of competing phases."]}}